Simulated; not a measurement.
{"formula": "Ba2AcPaAs4", "space_group": "P2/m", "property": "band gap", "method": {"name": "HSE06, without phonons or spin–orbit coupling, but for the values that name the coupling", "program": "dft", "known_error": "In our three tests on gaps that end in an empty f level, HSE06 without spin–orbit coupling lay 0 to 1.1 eV above the measured optical gap."}, "notes": ["The change that spin–orbit coupling makes to the gap is from HSE06 made self-consistent with it.", "Coordinates of k are in the reciprocal axes of the conventional cell.", "The remaining notes are on the crystal's structure and ground state.", "Few compounds of Pa have been made, so a missing competing phase is likelier than usual.", "The ground state's two gaps alone don't show whether spin–orbit coupling has inverted the bands."], "caution": "Some of these results are doubtful; see the notes after them.", "values": {"band_gap_eV": 0.5, "gap_type": "indirect", "valence_top_at": "zone-boundary point k = (0.5, 0, −0.5)", "conduction_bottom_at": "Γ", "least_direct_gap_eV": 0.66, "least_direct_gap_at": "Γ", "band_gap_with_spin_orbit_eV": 0.46, "least_direct_gap_with_spin_orbit_eV": 0.52}, "structure": {"cell": {"a": 7.715, "b": 4.45, "c": 7.921, "beta": 108.87}, "sites": [["Ba", "1a", 0, 0, 0], ["Ba", "1e", 0.5, 0.5, 0], ["Ac", "1f", 0, 0.5, 0.5], ["Pa", "1g", 0.5, 0, 0.5], ["As", "2m", 0.2668, 0, 0.716], ["As", "2n", 0.2853, 0.5, 0.2923]], "relaxed_in": "r²SCAN+rVV10", "starting_structure": "a calculated one from the Alexandria database"}, "ground_state": {"method": "r²SCAN+rVV10", "program": "dft", "energy_above_hull_meV_per_atom": 18, "band_gap_eV": 0.35, "band_gap_with_spin_orbit_eV": 0.3, "magnetic_order": "none"}, "notes_on_the_results": {"notes": ["In so narrow a gap the coupling may have inverted the bands, which this calculation doesn't check."]}, "run_times": {"this_property": ["HSE06 single point with band energies, 3 runs (8 atoms): from 72 s (16 k-points, bands at 2 k-points) to 6.2 min (45 k-points, bands at 9 k-points) on 16 vCPUs (Intel Xeon), summing to 13 min.", "HSE06+SOC single point with band energies (8 atoms, 45 k-points, bands at 1 k-point): 80 min on 32 vCPUs (Intel Xeon).", "Together these used 46 vCPU-hours."]}}